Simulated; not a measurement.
{"formula": "CuAlGeS4", "space_group": "I-4", "property": "point defect", "of": {"defect": "Sb on Ge's site"}, "method": {"name": "HSE06 supercell at one k-point, with the atoms held where r²SCAN left them after a search in PBEsol, and corrected for its size", "program": "VASP 6.6.1, with our DFT code for the band gap and the permittivities, and pydefect 0.10.1 for the correction"}, "notes": ["Charges from +1 to −1 were calculated, in a supercell of 56 atoms whose images lie 10.7 Å apart. There, at one mean-value k-point, away from Γ, VASP relaxed eleven defect structures with PBEsol, and then, with r²SCAN, the best at each charge that the defect held. A relaxation stops, often at its first step in the second functional, once it is predicted to gain under 4 meV more in the first or 8 meV in the second, and that gain is counted. One that runs out of steps may have up to 50 meV left. The size correction (after Kumagai and Oba) uses a static permittivity of 7.8 to 9.2 by axis.", "Only the nearest neighbours are listed, so longer bonds may be left out.", "The remaining notes are on the crystal's structure and ground state.", "r²SCAN puts Cu's and Ag's filled d levels too high, so such a compound's gap is typically 0.6 to 1.1 eV too narrow, and can close."], "caution": "Some of these results are doubtful; see the notes after them.", "values": {"host_band_gap_eV": 2.97, "stable_charges": [1, 0, -1], "transition_levels": [{"charges": "+1/0", "above_valence_band_eV": 1.44, "below_conduction_band_eV": 1.53}, {"charges": "0/-1", "above_valence_band_eV": 1.72, "below_conduction_band_eV": 1.25}]}, "structure": {"cell": {"a": 5.338, "c": 10.031}, "sites": [["Cu", "2a", 0, 0, 0], ["Al", "2b", 0, 0, 0.5], ["Ge", "2c", 0, 0.5, 0.25], ["S", "8g", 0.2452, 0.2498, 0.3719]], "relaxed_in": "r²SCAN", "starting_structure": "a calculated one, made by putting other elements into a structure from the Materials Project or the Crystallography Open Database and relaxing it with the learned potential PET-OMat"}, "ground_state": {"method": "r²SCAN", "program": "our DFT code", "energy_above_hull_meV_per_atom": 0, "magnetic_order": "none"}, "notes_on_the_results": {"notes": ["VASP then ran HSE06 on three of the defect's structures and on the perfect cell, with the atoms held. Those are the states that were stable in r²SCAN or might become so, and the hybrid hasn't tested any other charge. The valence-band top is the perfect cell's highest level, moved by r²SCAN's step from its k-point to the true top, and the gap of 3.0 eV is HSE06's by our DFT code.", "As the Fermi level rises through the gap, the defect's charge goes from +1 to 0, then −1. (+1/0) lies 1.44 eV above the valence-band top and 1.53 eV below the conduction-band bottom. (0/−1) lies 1.72 eV above the valence-band top and 1.25 eV below the conduction-band bottom.", "Counting from the valence-band top, the study from r²SCAN's energies, in the same gap, has (+1/0) at 1.36 eV; (0/−1) at 1.73 eV.", "At a charge of +1, it has 4 S at 2.39 Å, where Ge had 4 S at 2.23 Å. At a charge of 0, with one unpaired electron and 86% of the atoms' spin on four S and one Sb, it has 4 S at 2.47 to 2.51 Å, where Ge had 4 S at 2.23 Å. At a charge of −1, it has 4 S at 2.53 to 2.65 Å, where Ge had 4 S at 2.23 Å, and lies 0.3 Å off the site.", "HSE06 often makes so wide a gap too narrow, by a few tenths of an eV or, in the widest, by over 2 eV, so levels may lie further from one edge or both than is given, and one just inside the true gap may be missed."], "on_the_method": {"known_error": "Twenty donors' levels were 0.13 eV from measured ones on average, but the eight deeper than 0.1 eV were 0.3 off and the worst 1.2."}}, "run_times": {"this_property": ["Our DFT code, r²SCAN single point (7 atoms, 75 k-points): 5 s on 4 vCPUs (AMD EPYC).", "Our DFT code, HSE06 single point with band energies (7 atoms, 75 k-points, bands at 5 k-points): 46 s on 16 vCPUs (AMD EPYC).", "Our DFT code, r²SCAN single point with band energies (7 atoms, 128 k-points, bands at 4 k-points): 8 s on 4 vCPUs (Intel Xeon).", "Our DFT code, r²SCAN DFPT Γ-point phonons, permittivity and Born charges with their ground state (7 atoms, 5×5×5 k-mesh, further k-points of its own for the field's response): 20 s on 16 vCPUs (AMD EPYC).", "pydefect, finite-size charge corrections, 12 runs: 2 to 3 s each on 4 vCPUs (AMD EPYC), summing to 28 s.", "Its runs, timed or not, include those on the perfect crystal, and the semilocal search for the defect's structures."]}}